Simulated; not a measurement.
{"formula": "NaScCl4", "space_group": "Pbcn", "property": "refractive index and optical absorption", "method": {"name": "r²SCAN+rVV10 by independent particles, moved to HSE06's gap, without excitons, local fields, phonons or spin–orbit coupling", "program": "dft", "known_error": "In our tests on 54 crystals with direct gaps over 1.2 eV, it missed the refractive index measured below the gap by 3% on average, while Abbe numbers were about a quarter too high, and absorption near the edge was often only half the measured."}, "notes": ["The onsets rest on HSE06's gap, which is too narrow in such halides, and leave out excitons, which lower a real edge and so take back part of that error. In our tests on five, that gap lay from 1.5 eV under the measured edge of absorption to 0.3 above it.", "The remaining notes are on the crystal's structure and ground state.", "The gap of a halide in r²SCAN+rVV10 is typically 25 to 35% too narrow, by our tests."], "caution": "The crystal's structure or ground state is in some doubt; see the notes after the results.", "structure": {"cell": {"a": 6.092, "b": 15.35, "c": 6.347}, "sites": [["Na", "4c", 0, 0.1797, 0.25], ["Sc", "4c", 0, 0.4289, 0.25], ["Cl", "8d", 0.2298, 0.4498, 0.574], ["Cl", "8d", 0.239, 0.3205, 0.1038]], "relaxed_in": "r²SCAN+rVV10", "starting_structure": "a measured one from the Crystallography Open Database"}, "values": {"refractive_index_at_long_wavelengths": 1.75, "electronic_permittivity": 3.06, "refractive_index_at_589_nm": 1.78, "refractive_index_at_589_nm_by_polarisation": {"along a": 1.78, "along b": 1.79, "along c": 1.78}, "birefringence_at_long_wavelengths": 0.015, "birefringence_at_589_nm": 0.016, "abbe_number": 32, "onset_of_direct_absorption_at_1_per_μm_eV": 5.42, "onset_above_band_gap_eV": 0.11, "onset_of_direct_absorption_at_10_per_μm_eV": 5.5, "direct_absorption_at_589_nm_per_μm": 0, "efficiency_of_an_ideal_solar_cell_0.5_μm_thick_by_direct_absorption_percent": 0.0}, "ground_state": {"method": "r²SCAN+rVV10", "program": "dft", "energy_above_hull_meV_per_atom": 1, "magnetic_order": "none"}, "notes_on_the_results": {"notes": ["Every transition is moved up by 1.11 eV, which makes the least direct gap 5.38 eV, as in HSE06. The band gap in HSE06 is 5.31 eV, and without phonons nothing is absorbed between the two.", "The transition across r²SCAN+rVV10's least direct gap, at Γ, is forbidden or nearly so: its Kane energy 2|p|²/m is under 0.01 eV. The first transition at that point whose mean Kane energy is 1 eV or more lies 0.37 eV higher.", "The polarisations' onsets lie close together: their spread, from where one reaches 1 per μm to where all do, is 0.03 eV.", "Up to 12 eV, the mean ε₂, smoothed, has peaks of 3.4 at 6.0 eV, 3.1 at 7.6 eV, 3.1 at 8.4 eV and 2.3 at 9.3 eV.", "The remaining notes are on the crystal's structure and ground state.", "Learned potentials relaxed some other structures of this formula and put them higher, and DFT didn't calculate them, so one may still be lower."]}, "run_times": {"this_property": ["HSE06 single point with band energies (24 atoms, 12 k-points, bands at 8 k-points): 37 s on 16 vCPUs (AMD EPYC).", "r²SCAN+rVV10 single point with independent-particle optics, 2 runs (24 atoms, 32 k-points): 64 s (1 k-point for the optics, 75 empty bands) and 16 min (128 empty bands) on 4 vCPUs (AMD EPYC).", "Together these used 80 vCPU-minutes."]}}